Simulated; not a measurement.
{"formula": "Ge7Si25", "space_group": "P1", "property": "point defect", "of": {"defect": "N on Ge's site", "site": ["Ge", "1a", 0.8729, 0.3722, 0.751]}, "method": {"name": "DD-RSH-CAM supercell at one k-point, with the atoms held where r²SCAN left them after a search in PBEsol, and corrected for its size", "program": "VASP 6.6.1, with our DFT code for the band gap and the permittivities, and pydefect 0.10.1 for the correction", "known_error": "Seventeen donors' levels were 0.19 eV from measured ones on average, but the six deeper than 0.1 eV were 0.4 off and the worst 1.7."}, "notes": ["Only the nearest neighbours are listed, so longer bonds may be left out."], "structure": {"cell": {"a": 6.721, "b": 6.722, "c": 15.523, "alpha": 90, "beta": 90, "gamma": 70.53}, "sites": [["Ge", "1a", 0, 0, 0], ["Ge", "1a", 0.0003, 0.5004, 0.1248], ["Ge", "1a", 0.3725, 0.873, 0.7513], ["Ge", "1a", 0.3789, 0.8723, 0.2521], ["Ge", "1a", 0.8712, 0.3775, 0.2544], ["Ge", "1a", 0.8729, 0.3722, 0.751], ["Ge", "1a", 0.9951, 0.9949, 0.2534], ["Si", "1a", -0.0001, 0.4999, 0.3804], ["Si", "1a", -0.0005, 0.4994, 0.625], ["Si", "1a", -0.0003, 0.4998, 0.8767], ["Si", "1a", 0.3733, 0.3736, 0.3782], ["Si", "1a", 0.373, 0.3732, 0.6259], ["Si", "1a", 0.3732, 0.3735, 0.8771], ["Si", "1a", 0.3729, 0.8734, 0.5022], ["Si", "1a", 0.3786, 0.8727, 0.0012], ["Si", "1a", 0.3792, 0.3729, 0.1258], ["Si", "1a", 0.4953, 0.4953, 0.2525], ["Si", "1a", 0.4949, 0.4948, 0.7514], ["Si", "1a", 0.5003, 0.0002, 0.1249], ["Si", "1a", 0.4998, -0.0002, 0.3795], ["Si", "1a", 0.4995, -0.0004, 0.625], ["Si", "1a", 0.4999, -0.0003, 0.8775], ["Si", "1a", 0.5, 0.4998, 0.0009], ["Si", "1a", 0.4995, 0.4995, 0.5021], ["Si", "1a", 0.8705, 0.8768, 0.1257], ["Si", "1a", 0.8716, 0.3773, 0.9991], ["Si", "1a", 0.8722, 0.8719, 0.3808], ["Si", "1a", 0.8722, 0.8718, 0.8747], ["Si", "1a", 0.8733, 0.3726, 0.5026], ["Si", "1a", 0.8728, 0.8726, 0.6259], ["Si", "1a", 0.9948, 0.9947, 0.7506], ["Si", "1a", 0.9995, 0.9994, 0.503]], "relaxed_in": "r²SCAN", "starting_structure": "a calculated one from the Open Quantum Materials Database"}, "values": {"host_band_gap_eV": 1.0, "stable_charges": [1, -1], "further_charges_may_be_stable": true, "transition_levels": [{"charges": "+1/-1", "above_valence_band_eV": 0.51, "below_conduction_band_eV": 0.49}]}, "ground_state": {"method": "r²SCAN", "program": "our DFT code", "energy_above_hull_meV_per_atom": 6, "magnetic_order": "none"}, "notes_on_the_results": {"notes": ["Charges from +1 to −1 were calculated, in a supercell of 96 atoms whose images lie 11.0 Å apart. There, at one mean-value k-point, away from Γ, VASP relaxed ten defect structures with PBEsol, and then, with r²SCAN, the best at each charge that the defect held. A relaxation stops, often at its first step in the second functional, once it is predicted to gain under 4 meV more in the first or 8 meV in the second, and that gain is counted. One that runs out of steps may have up to 50 meV left. The size correction (after Kumagai and Oba) uses a static permittivity of 12.3. Of three sites it is on the one that is lowest at a charge of +1, by 0.02 and 0.03 eV in PBEsol. Its other charges were started only there, and on another site its levels may differ. Of the seven sites that Ge has, only three were calculated.", "VASP then ran DD-RSH-CAM on three of the defect's structures and on the perfect cell, with the atoms held. Those are the states that were stable in r²SCAN or might become so, and the hybrid hasn't tested any other charge. The valence-band top is the perfect cell's highest level, moved by r²SCAN's step from its k-point to the true top, and the gap of 1.0 eV is DD-RSH-CAM's by our DFT code. DD-RSH-CAM's share of exact exchange falls from 100% at short range to 8% at long range, which is the inverse of the crystal's electronic permittivity, and is half way between at 0.4 Å.", "As the Fermi level rises through the gap, the defect's charge goes from +1 to −1. (+1/−1) lies 0.51 eV above the valence-band top and 0.49 eV below the conduction-band bottom. It takes more than one electron at once, but there the charge 0 lies 0.04 eV higher, so near that a negative U isn't shown.", "Counting from the valence-band top, the study from r²SCAN's energies, in HSE06's gap of 1.1 eV, has (0/−1) at 0.47 eV. That puts (0/−1) 0.59 eV below HSE06's conduction-band bottom.", "At a charge of +1, it has 4 Si at 2.00 to 2.03 Å, where Ge had 4 Si at 2.40 Å. At a charge of −1, it has 3 Si at 1.82 to 1.84 Å, where Ge had 4 Si at 2.40 Å (of which 1 Si is now 3.09 Å away), and lies 0.8 Å off the site.", "The remaining notes are on the crystal's structure and ground state.", "At its size, the gap in r²SCAN is typically 20 to 40% too narrow, by our tests, and can be under half the real one."]}, "run_times": {"this_property": ["Our DFT code, r²SCAN DFPT permittivity and Born charges with their ground state (32 atoms, 32 k-points, 147-point k-mesh for the density and further k-points of its own for the field's response): 19 min on 16 vCPUs (AMD EPYC).", "Our DFT code, RPA@r²SCAN dielectric matrix at one q-point with its ground state (32 atoms, 2 k-points, 2,758 empty bands, 100 eV screening cutoff): 4.1 min on 16 vCPUs (AMD EPYC).", "Our DFT code, DD-RSH-CAM single point (32 atoms, 18 k-points): 5.0 min on 32 vCPUs (AMD EPYC).", "Our DFT code, DD-RSH-CAM's screened stand-in single point with band energies (32 atoms, 18 k-points, bands at 4 k-points): 7.7 min on 32 vCPUs (AMD EPYC).", "Our DFT code, r²SCAN single point (32 atoms, 18 k-points): 12 s on 16 vCPUs (AMD EPYC).", "Our DFT code, HSE06 single point with band energies (32 atoms, 18 k-points, bands at 4 k-points): 5.1 min on 32 vCPUs (AMD EPYC).", "Our DFT code, r²SCAN single point with band energies (32 atoms, 40 k-points, bands at 4 k-points): 24 s on 16 vCPUs (AMD EPYC).", "Our DFT code, r²SCAN DFPT Γ-point phonons, permittivity and Born charges with their ground state (32 atoms, 32 k-points, 147-point k-mesh for the density and further k-points of its own for the field's response): 22 min on 16 vCPUs (AMD EPYC).", "pydefect, finite-size charge corrections, 11 runs: 3 s each on 4 vCPUs (AMD EPYC), summing to 33 s.", "Its runs, timed or not, include those on the perfect crystal, and the semilocal search for the defect's structures."]}}